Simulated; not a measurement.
{"step": "C2H6* → C2H5* + H*", "face": "Ru(10-15)", "about": "Part of a network of reactions for the thermal atomic layer deposition of Ru on itself. The slab was cut from the crystal at rev-vdW-DF2's lattice (a = 2.711, c = 4.276 Å), and is 7.2 Å thick, with its lowest 50% of atoms held. It has narrow (0001) terraces, between steps of both close-packed sorts. In rev-vdW-DF2's tests of this slab with Cl, CO and an adatom, a finer k-mesh than the energies' moved an energy of adsorption by up to 0.01 eV (0.6%), a wider cell (where the site was the same) by 0.01 eV (0.6%), and more held layers by 0.13 eV (7.0%), where the percentages are of those energies' mean size.", "method": "Plane-wave PAW DFT in our DFT code. rev-vdW-DF2 made the structures and vibrations, from starts that learned potentials proposed, and r²SCAN+rVV10, optB88-vdW and RPBE are single points on those structures. optB88-vdW is close kin to rev-vdW-DF2, so their agreement shows little, and RPBE has no dispersion, so it binds large fragments too weakly. A star marks what is adsorbed. Each fragment is alone in its cell on a clean face, where a film that grows is crowded and rough. Energies are electronic, with no zero-point energy unless they say so. The slab is Ru80, with its lowest 40 atoms held, in a cell of 1.35 nm² by 25 Å, with a dipole correction. Its k-mesh is 2×2 shifted for structures and 3×3 for energies, which are extrapolated from a Gaussian smearing of 0.2 eV. Each energy had a search for lower electronic states. rev-vdW-DF2's also tested for a magnet, and the other methods have spin only where it found one. Wavenumbers are with the slab held still, so by the reduced mass the stretch of a bond to one of its atoms is too low, by up to about half where that atom is much the lighter. Reactants and products are each at their lowest found, and apart, from runs that aren't among those timed here. Free molecules and solids were relaxed in rev-vdW-DF2 too, in cells and meshes of their own, and each method has one cutoff for them and the slab. Atoms count as bonded within 1.22 times the sum of their covalent radii plus 0.1 Å, and hollows of different stacking aren't told apart.", "search": "The learned potential PET-MAD began 18 scans and 40 guesses with the bonds half made, and refined the lowest, which it also tried at 24 other places. Another learned potential climbed from 32 copies of the lowest tops. DFT tried 4 of the lowest paths, and a lower one may exist. Moves between sites and conformers are taken to be faster than the step. One calculator jumped between all these structures, which is the likely cause of any warning on its trajectory's energy.", "known_errors": ["Against 15 barriers of small molecules on Ru, Rh, Ir and NiAl, derived from measurements (three are those of functionals that match molecular beams, one of them RPBE), the mean absolute error was 0.41 eV (46% of the mean size) in rev-vdW-DF2, 0.50 (55%) in r²SCAN+rVV10, 0.35 (39%) in optB88-vdW and 0.16 (18%) in RPBE. On average rev-vdW-DF2 put the 7 from the gas 0.56 eV (77%) too low, the 5 splittings on the surface 0.29 eV (31%) too low and the 3 recombinations 0.28 eV (22%) too high. In rev-vdW-DF2, 29 differences between them of over 0.2 eV (0.87 on average) were 58% off, and 86% had the right sign. So rev-vdW-DF2 missed our pass mark (0.2 eV and 25%, with differences under 50% off and 85% right in sign). RPBE met it. Trends between faces are barely tested. No measured case had a halogen, a precursor or a large ligand, or was on Mo or a silicide.", "A random 162 steps were searched again on PET-MAD alone, about three times as hard and from another seed. In rev-vdW-DF2 its top was over 0.1 eV lower (about 14% of a typical barrier) in 24, and that much higher in 11. Only 10 of the lower ones were converged saddles that lead to the products, and those were at most 0.5 eV lower.", "As a test of the program alone, VASP made r²SCAN+rVV10 single points on the same structures for 1099 steps of smaller fragments without spin. Its barriers differed from our DFT code's by a mean 0.004 eV (0.6% of their mean size), and by at most 0.03."], "outcome": "The top is a saddle that was converged on DFT's forces, with a negative curvature along its mode. DFT relaxations from its two sides gave the structures before and after it. Those could stop at 0.05 eV/Å, so either may be a shelf and no true minimum.", "top_above_the_reactants_eV": {"rev-vdW-DF2": 0.41, "r²SCAN+rVV10": 0.4, "optB88-vdW": 0.52, "RPBE": 0.67, "range": "0.27 eV, 54% of their mean size (0.12 eV without RPBE)"}, "top_above_the_free_molecule_eV": {"rev-vdW-DF2": -0.06, "r²SCAN+rVV10": -0.25, "optB88-vdW": 0.03, "RPBE": 0.8, "range": "1.05 eV, 368% of their mean size (0.28 eV without RPBE)", "signs": "differ, but only by RPBE's"}, "reaction_energy_eV": {"rev-vdW-DF2": -0.41, "r²SCAN+rVV10": -0.5, "optB88-vdW": -0.3, "RPBE": -0.19, "range": "0.31 eV, 89% of their mean size (0.20 eV without RPBE)", "signs": "agree"}, "rates": {"about": "By transition-state theory, at kT/h over the highest in free energy of the top and the two sides, with no tunnelling, diffusion or count of equivalent paths. Where two fragments meet, a constant is per site, and is to be multiplied by both coverages. The adsorbate's atoms vibrate harmonically on a rigid slab, with imaginary modes and those under 50 cm⁻¹ raised to that, which understates the entropy of what is loosely bound.", "°C": [200, 300, 400], "forward": {"rev-vdW-DF2_zero_point_change_to_the_top_eV": -0.17, "rev-vdW-DF2_prefactor_over_the_top_at_300_°C_per_s": "1.2e+12", "log10_rate_constant_per_s": {"rev-vdW-DF2": [9.4, 9.9, 10.2], "r²SCAN+rVV10": [9.5, 10.0, 10.3], "optB88-vdW": [8.3, 9.0, 9.5], "RPBE": [6.6, 7.6, 8.3], "range": [2.9, 2.4, 2.0], "range_without_RPBE": [1.2, 1.0, 0.8]}}, "backward": {"rev-vdW-DF2_zero_point_change_to_the_top_eV": 0.0, "rev-vdW-DF2_prefactor_over_the_top_at_300_°C_per_s": "2.2e+13", "log10_rate_constant_per_s": {"rev-vdW-DF2": [4.5, 6.1, 7.2], "r²SCAN+rVV10": [3.7, 5.5, 6.7], "optB88-vdW": [4.6, 6.2, 7.3], "RPBE": [4.1, 5.8, 7.0], "range": [0.9, 0.7, 0.6], "range_without_RPBE": [0.9, 0.7, 0.6]}}, "from_the_gas": {"about": "Of an ideal gas that is trapped at every collision, and then either leaves or takes this step, on 15 sites a nm².", "collisions_per_site_and_s_at_10_Pa": [15000.0, 13000.0, 12000.0], "log10_chance_per_collision": {"rev-vdW-DF2": [-0.5, -0.8, -0.9], "r²SCAN+rVV10": [0.0, 0.0, -0.1], "optB88-vdW": [-1.4, -1.5, -1.6], "RPBE": [-9.6, -8.3, -7.3], "range": [9.6, 8.3, 7.2], "range_without_RPBE": [1.4, 1.5, 1.5]}}}, "in_rev-vdW-DF2": {"apart": {"C2H6*": "no bond to the slab", "C2H5*": "C to 2 Ru; C to 1 Ru; H to 1 Ru", "H*": "H to 2 Ru"}, "along_the_path": {"before": {"eV_against_the_top_on_the_structures_mesh": -0.41, "parting_C5–H8_Å": 1.13, "bonded": "no bond to the slab"}, "top": {"eV_against_the_top_on_the_structures_mesh": 0.0, "parting_C5–H8_Å": 1.52, "bonded": "C to 1 Ru; H to 1 Ru"}, "after": {"eV_against_the_top_on_the_structures_mesh": -0.44, "parting_C5–H8_Å": 2.58, "bonded": "C to 1 Ru (×2); H to 2 Ru"}}, "at_the_top": {"bonds_to_the_slab_Å": {"C5–Ru(s)": [2.21], "H8–Ru(s)": [1.76]}, "own_bonds_Å": {"C1–H2": 1.12, "C1–H3": 1.12, "C1–H4": 1.1, "C1–C5": 1.51, "C5–H6": 1.1, "C5–H7": 1.11}, "bader_charge_e": -0.11, "bader_charges_e": {"C1": -0.04, "H2": 0.03, "H3": -0.01, "H4": 0.04, "C5": -0.17, "H6": 0.04, "H7": 0.03, "H8": -0.03}, "work_function_eV": {"clean": 4.87, "with_it": 4.43}, "d_band_centre_of_the_bonded_atoms_when_clean_eV": -1.32, "largest_move_of_a_slab_atom_Å": 0.08, "wavenumbers_cm-1": "892i 50 99 132 201 229 361 606 676 859 938 999 1103 1163 1305 1362 1399 1431 1524 2714 2764 2868 2939 2992", "structure_Å": "C1 0.00 0.00 2.07; H2 -0.74 0.46 1.36; H3 0.98 0.55 2.04; H4 -0.41 0.22 3.07; C5 0.18 -1.48 1.80; H6 -0.67 -2.08 2.15; H7 1.10 -1.91 2.25; H8 -0.37 -1.80 0.42; Ru(s) 1.31 -1.69 -0.09"}}, "notes": ["In RPBE the reactant lies above the free molecule at this structure, so that method's rates here mean little.", "No barrier was sought between the gas and its adsorbed state."], "run_times": ["a search for a fragment's poses with the learned potential PET-MAD (88 atoms): 339 s on 16 vCPUs (AMD EPYC).", "a search for a step's saddles with the learned potential PET-MAD (88 atoms): 841 s on 16 vCPUs (AMD EPYC).", "rev-vdW-DF2 search for a saddle and its ends in our DFT code, with the learned potential PET-MAD choosing the steps, 2 runs (88 atoms): 837 to 1,504 s each on 16 vCPUs (AMD EPYC, Intel Xeon).", "rev-vdW-DF2 relaxation of a slab in our DFT code (80 atoms): 45 s on 16 vCPUs (AMD EPYC).", "rev-vdW-DF2 single point on a slab in our DFT code, with a search for lower electronic states, 3 runs (80 to 88 atoms): 31 to 849 s each on 16 vCPUs (AMD EPYC, Intel Xeon).", "r²SCAN+rVV10 single point on a slab in our DFT code, with a search for lower electronic states, 2 runs (80 to 88 atoms): 170 to 258 s each on 16 vCPUs (AMD EPYC).", "optB88-vdW single point on a slab in our DFT code, with a search for lower electronic states, 2 runs (80 to 88 atoms): 45 to 107 s each on 16 vCPUs (AMD EPYC).", "RPBE single point on a slab in our DFT code, with a search for lower electronic states, 2 runs (80 to 88 atoms): 39 to 68 s each on 16 vCPUs (AMD EPYC).", "searches for saddles and their ends with a learned potential, and not DFT (88 atoms): 38 s on one shared H100.", "rev-vdW-DF2 force constants of an adsorbate by finite differences in our DFT code, 2 runs (88 atoms): 1,042 to 2,407 s each on 16 vCPUs (Intel Xeon)."]}